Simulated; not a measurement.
{"formula": "Mo(PO4)F", "space_group": "C2/m", "property": "relaxed structure and formation energy", "method": {"name": "r²SCAN+U (U = 2.7 eV on Mo)", "program": "dft", "known_error": "On oxides and halides with a U in our tests, it missed measured formation enthalpies by 0.03 eV per atom and volumes by 1% on average. Its competing phases and elements may have used any of our builds. Put on one zero, their energies agreed within 0.13 meV per atom in nine of ten, but about one magnetic run in fifty ended in another state."}, "notes": ["The hull is built from a list of measured and predicted phases of these elements, in the same method. Most of those were relaxed by a learned potential and then loosely by DFT, which in a few left the potential's cell as it was.", "The energies of the metals with a U, and of O₂, F₂ and Cl₂, each have a shift that is fitted to measured formation enthalpies.", "In our tests on fluorides of Cr and Co, the method favoured the metal's higher valence by about 0.2 eV per metal atom, which bears on the energy above the hull.", "A label such as O1 counts that element's sites, in the structure's order.", "The formation energy is relative to Mo's fitted energy, black P (measured enthalpies usually start from red P or else from white P, which lies higher), O₂'s fitted energy and F₂'s fitted energy.", "Our list of phases has no other structure of this formula, so none was compared.", "The gap in r²SCAN+U may be too narrow, but a U on Mo or W can also open a gap in a crystal that is really a metal.", "r²SCAN+U can choose the wrong magnetic order, or give one to a crystal that really has none."], "caution": "Some of these results are doubtful; see the notes after them.", "structure": {"cell": {"a": 8.286, "b": 6.354, "c": 7.863, "beta": 117.68}, "sites": [["Mo", "4i", 0.1833, 0, 0.2117], ["P", "4i", 0.3654, 0, 0.6941], ["O", "4i", 0.2188, 0, 0.4859], ["O", "4i", 0.444, 0, 0.2939], ["O", "8j", 0.1537, 0.3075, 0.1986], ["F", "4i", 0.0956, 0, 0.9131]], "relaxed_in": "r²SCAN+U (U = 2.7 eV on Mo)", "before_relaxation": {"source": "a calculated one from the Alexandria database", "space_group": "C2/m", "cell": {"a": 8.309, "b": 6.62, "c": 8.031, "beta": 119.23}, "sites": [["Mo", "4i", 0.1896, 0, 0.2203], ["P", "4i", 0.3552, 0, 0.6997], ["O", "4i", 0.2217, 0, 0.4791], ["O", "4i", 0.447, 0, 0.2781], ["O", "8j", 0.1767, 0.3133, 0.21], ["F", "4i", 0.0956, 0, 0.9229]]}}, "values": {"formation_energy_eV_per_atom": -2.373, "energy_above_hull_meV_per_atom": 26, "band_gap_eV": 1.61, "gap_is_direct": false, "least_direct_gap_eV": 1.73, "density_g_per_cm3": 3.8, "volume_Å3_per_atom": 13.09, "magnetic_order": "antiferromagnetic", "kind_of_order_is_decided_in_this_method": true, "net_moment_μB_per_formula_unit": 0.0, "dimensions_of_bonding": 3, "is_polar": false, "nearest_neighbours_Å": {"P–O": 1.52, "Mo–O": 1.95, "Mo–F": 2.05}, "neighbours": {"Mo": "4 O (1 at 1.95, 2 at 1.97 and 1 at 2.04 Å) and 2 F at 2.05 and 2.11 Å [MoO₄F₂ octahedron, angles 75 to 97°]", "P": "4 O (1 at 1.52 and 3 at 1.54 Å)", "O1": "1 P at 1.52 Å and 1 Mo at 2.04 Å (P–O–Mo 142°)", "O2": "1 P at 1.54 Å and 1 Mo at 1.95 Å (P–O–Mo 166°)", "O3": "1 P at 1.54 Å and 1 Mo at 1.97 Å (P–O–Mo 144°)", "F": "2 Mo at 2.05 and 2.11 Å (105° apart)"}, "shortest_distances_of_other_pairs_Å": {"Mo–Mo": 3.3}, "lowest_mixture_of_other_formulas": [{"formula": "Mo2O(PO4)(P2O7)", "space_group": "P2_1/c", "share_of_atoms": 0.809, "formation_energy_eV_per_atom": -2.306, "structure_is_from": "the Materials Project"}, {"formula": "MoF3", "space_group": "R-3c", "share_of_atoms": 0.191, "formation_energy_eV_per_atom": -2.795, "structure_is_from": "the Materials Project"}], "energy_above_that_mixture_meV_per_atom": 26}, "notes_on_the_results": {"notes": ["DFT reaches this structure both by itself and after a learned potential has taken the relaxation's first steps. No distortion of lower symmetry was looked for, except any that an order of spins or orbitals brings, so the crystal may be unstable against one.", "Through its 4 O and 2 F, Mo shares an edge with 1 Mo, and corners with 4 P. Through its 4 O, P shares corners with 4 Mo.", "Occupations of the d shells' natural orbitals, out of 1 for each spin, with U = 2.7 eV on Mo: Mo, majority 0.98, 0.97, 0.33, 0.28 × 2 and minority 0.30, 0.26, 0.21, 0.15, 0.13.", "The electrons with a U may settle in several states, and this is the lowest that a search found in this cell.", "The band gap is indirect, from the zone-boundary point k = (0, 0, 0.5) to a point near k = (0, 0.34, 0). The least direct gap lies at the zone-boundary point k = (0, 0, 0.5). Here k is in the reciprocal axes of the conventional cell.", "A U works against bonds between atoms of Mo or W, and favours moments in their place. In our tests the U stretched the Mo–Mo pairs of four halides 0.6 to 0.7 Å beyond their measured lengths, which r²SCAN alone missed by 0.2 to 0.3. It stretched two other crystals' by 0.2, and left several as they were. In this crystal, atoms of Mo or W have moments, and their polyhedra share edges or faces. Not all such neighbours really bond. But if these do, their moments, their couplings and the gap may be false, and a form with shorter bonds may be more stable. An oxide may also seem much more stable than it is: of 36 with such moments, the U lowered the energy above the hull in 28, and by over 100 meV per atom in 11."]}, "run_times": {"relaxation_and_ground_state": ["The learned potential PET-MAD, first guess at the structure, which DFT may not use (14 atoms): 23 s on 4 vCPUs (AMD EPYC).", "r²SCAN+U single point, 16 runs: from 11 s (14 atoms, 120 k-points, light settings) to 27 s (14 atoms, 72 k-points, spin-polarised, light settings) on 4 vCPUs (AMD EPYC), summing to 5.1 min.", "r²SCAN+U single point, 37 runs: from 8 s (14 atoms, 120 k-points, spin-polarised, light settings) to 28 s (28 atoms, 90 k-points, spin-polarised, light settings) on 16 vCPUs (AMD EPYC), summing to 9.6 min.", "r²SCAN+U search for the lowest filling of the orbitals, 4 runs (spin-polarised, light settings): from 13 s to 3.1 min (both of those: 14 atoms, 16 k-points) on 4 vCPUs (AMD EPYC), summing to 6.6 min.", "r²SCAN+U relaxation, 10 runs: from 13 s (28 atoms, 30 k-points, spin-polarised, 2 steps) to 72 s (28 atoms, 120 k-points, spin-polarised, 6 steps) on 16 vCPUs (AMD EPYC), summing to 4.5 min.", "r²SCAN+U single point with band energies, 3 runs (14 atoms, 245 k-points, spin-polarised): from 22 s (bands at 17 k-points) to 30 s (bands at 122 k-points) on 16 vCPUs (AMD EPYC), summing to 81 s.", "Together these used 4.9 vCPU-hours."]}}